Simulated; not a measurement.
{"material": "amorphous SiO₂/largely crystalline HfO₂ with an oxide layer of 75% Tl and 25% La", "family": "dipole layers between amorphous silica and largely crystalline hafnia", "design": {"dopant": "Tl", "codopant": "La", "share": 25}, "added_cations_1e14_per_cm2": {"La": 1.81, "Tl": 5.44}, "method": "Learned potentials made this structure. NEP89 quenched the two films, and PET-MAD relaxed them, and then, with every mass set to 25 u, melted the middle of the stack at 5000 K, held it at 3200 K for 4.5 ps, cooled it to 1400 K in 9 ps and then to 100 K, and relaxed it. r²SCAN at 500 eV (PAW, Γ point, dipole correction) then relaxed it for up to 12 steps, towards 0.12 eV/Å. Atoms tagged 0 stayed where the potentials put them, and those tagged 2 moved as one body. The undoped stacks' and crystalline oxides' values were calculated beforehand in the DFT code, with the same PAW files. A threshold shift is the vacuum step of a blank, which is the same stack with a layer of HfO₂, less this stack's.", "check_against_measurements": "This method missed its check: for six elements, differences between mean shifts were 0.32 V off, where 0.25 was allowed and predicting no change gives 0.44. That supports a large change's direction, and not its size. The other quantities are unchecked. No measured shift was compared for Tl.", "limits": "There is no silicon channel, gate metal or fixed charge, and the layer was put at the interface by hand. The potentials have no explicit long-range electrostatics. PET-MAD's energies favour large dipoles more than r²SCAN's do, so it probably exaggerates differences between layers. The slab's free faces can set its gap. The melt's height is fixed by an assumed volume for each oxide, which the added thickness mostly repeats.", "note": "This is one small glass. Its step scatters from glass to glass by 0.6 to 1.2 V, depending on the layer, so only the mean of many is a prediction. A state's shares are as the DFT code divides it among the atoms, and another division would give other shares.", "zero_of_the_shifts": "The blank only adds HfO₂ to HfO₂, which should shift nothing, yet its vacuum step lies 0.26 ± 0.05 V from that of the stack with no layer, for an unknown cause. So the zero of these shifts is unsure by about that much, and those from the blank were mostly more negative than the measured ones.", "threshold_shift_of_all_cells_V": {"mean": -1.09, "standard_error": 0.087, "cells": 125, "mean_from_the_stack_with_no_layer": -0.82}, "r2SCAN": {"vacuum_step_hafnia_less_silica_eV": -0.417, "slab_gap_eV": 3.471, "highest_filled_state_shares": {"Si": 0.02, "O": 0.65, "Hf": 0.03, "Tl": 0.29, "La": 0.01}, "lowest_empty_state_shares": {"Si": 0.02, "O": 0.31, "Hf": 0.05, "Tl": 0.61, "La": 0.01}, "threshold_shift_V": -1.11, "largest_force_left_eV_per_angstrom": 0.113, "dopants": {"La": {"effective_coordination_number": 5.1, "oxygen_bond_angstrom": 2.425, "share_of_its_oxygens_on_Si": 0.55, "share_of_its_oxygens_on_Hf": 0.45}, "Tl": {"effective_coordination_number": 3.47, "oxygen_bond_angstrom": 2.644, "share_of_its_oxygens_on_Si": 0.84, "share_of_its_oxygens_on_Hf": 0.32}}, "Si_O_Si_bridges": 42, "oxygens_on_one_Si": 12, "O_O_bonds": 0}, "structure_from_the_learned_potentials": {"cell_angstrom": [10.5, 10.5, 29.0], "elements": "Si Si O O Si O Si O Si Si O O O O O O Si O O Si O O Si O O O O O Si O O O O Si O O Si Si O O Si O Si Si O O Si Si O O O O O O Si O O O O O O O Si O O Si O Si Si O O Si O O O Hf Hf O Hf Hf O Hf Hf O O O O O O Hf O O O O O O O O O Hf Hf O O O Hf Hf O O O Hf O O O O Hf O Hf O O Hf Hf O Hf Hf Hf Hf O O O O O Hf O Hf O O O O O Hf O O O Hf Tl O Tl O O O La Tl La Tl O O Tl Tl", "tags": "10101111000111100010000110110000000110011110001110101001110001100001000111221222111212212211122122212112111212222121112212112121112222112121112211111111111111", "positions_angstrom": [[0.451, 1.541, 15.016], [3.743, 7.962, 6.17], [5.304, 7.884, 18.07], [6.683, 7.696, 8.065], [0.101, 5.037, 10.98], [1.205, 7.9, 9.469], [6.179, 9.049, 13.673], [2.671, 5.573, 9.072], [7.82, 4.75, 7.223], [2.595, 2.684, 7.5], [5.491, 1.182, 6.337], [0.587, 10.442, 14.739], [3.751, 5.294, 13.027], [7.912, 7.402, 18.186], [6.505, 9.654, 10.01], [7.615, 5.301, 8.742], [2.109, 6.927, 8.48], [10.08, 1.79, 8.336], [6.538, 7.009, 10.451], [6.416, 6.373, 8.95], [4.412, 10.348, 8.299], [3.906, 3.559, 7.819], [4.159, 0.345, 6.762], [7.138, 8.615, 12.402], [8.908, 8.476, 10.487], [9.396, 4.462, 7.06], [5.079, 2.012, 13.249], [4.686, 0.838, 10.807], [6.806, 7.455, 6.454], [1.114, 6.364, 7.348], [6.284, 1.548, 8.833], [2.072, 2.208, 8.936], [2.573, 7.153, 5.318], [4.028, 4.717, 8.94], [5.128, 5.672, 8.287], [0.104, 3.75, 9.953], [10.038, 7.725, 9.534], [6.64, 1.864, 7.268], [7.368, 5.939, 6.198], [2.58, 3.104, 11.879], [1.672, 1.851, 12.242], [1.639, 5.422, 11.422], [0.749, 7.33, 16.441], [9.496, 8.738, 6.526], [3.752, 9.564, 5.87], [1.523, 3.654, 6.826], [4.429, 0.816, 12.426], [0.576, 2.277, 9.541], [4.229, 4.452, 10.532], [0.493, 5.216, 5.13], [9.68, 4.698, 12.242], [6.892, 3.44, 6.991], [0.806, 2.253, 13.553], [9.544, 8.254, 8.087], [1.056, 6.641, 5.756], [9.957, 6.201, 10.04], [1.61, 5.943, 16.385], [0.663, 1.462, 10.983], [3.296, 7.754, 7.735], [2.926, 1.389, 6.609], [8.011, 1.134, 6.87], [2.757, 0.675, 12.565], [3.061, 4.649, 11.749], [10.473, 7.84, 5.573], [5.292, 7.533, 5.838], [9.605, 1.288, 6.842], [10.063, 10.273, 6.46], [5.458, 0.3, 9.5], [0.107, 3.94, 6.122], [7.954, 8.522, 5.983], [10.096, 2.412, 5.734], [7.294, 8.466, 10.805], [3.173, 5.531, 20.016], [2.882, 3.856, 18.087], [1.851, 3.863, 22.053], [8.571, 0.362, 23.434], [6.917, 2.067, 18.58], [4.57, 7.368, 21.859], [3.324, 0.364, 23.444], [5.985, 2.114, 22.334], [5.648, 0.39, 18.274], [1.769, 9.197, 18.48], [1.637, 2.109, 18.311], [9.822, 3.867, 21.848], [5.704, 2.081, 20.236], [9.821, 0.365, 21.852], [4.62, 2.118, 23.81], [5.515, 7.762, 14.375], [4.57, 0.368, 21.856], [0.738, 5.614, 22.334], [0.45, 2.024, 20.092], [0.307, 0.252, 18.085], [8.407, 2.036, 19.943], [9.819, 7.366, 21.849], [1.85, 7.366, 22.054], [10.039, 7.572, 15.432], [9.868, 2.117, 23.808], [7.428, 9.115, 23.858], [7.428, 5.61, 23.863], [6.858, 9.135, 18.651], [5.985, 9.114, 22.336], [8.094, 3.783, 18.117], [0.367, 3.866, 18.258], [2.178, 2.115, 23.87], [9.44, 7.323, 19.714], [9.582, 0.314, 19.7], [2.806, 7.282, 18.338], [2.179, 9.115, 23.869], [0.456, 9.086, 20.124], [3.323, 7.365, 23.446], [7.1, 0.364, 22.043], [4.57, 3.872, 21.859], [1.85, 0.365, 22.056], [5.7, 9.112, 20.27], [0.737, 2.114, 22.338], [5.967, 5.69, 16.558], [6.891, 5.456, 18.294], [5.702, 5.706, 19.989], [9.869, 9.111, 23.809], [8.574, 7.361, 23.435], [9.506, 3.832, 19.703], [7.427, 2.112, 23.857], [4.24, 0.408, 19.738], [4.252, 7.373, 19.772], [0.736, 9.114, 22.337], [1.708, 5.486, 18.544], [7.1, 3.865, 22.044], [1.44, 2.14, 16.174], [8.123, 0.24, 18.033], [3.133, 2.134, 19.895], [7.097, 7.362, 22.05], [3.323, 3.864, 23.445], [9.869, 5.612, 23.806], [8.573, 3.862, 23.433], [0.445, 5.673, 20.168], [8.41, 9.109, 20.021], [4.62, 5.615, 23.82], [3.183, 9.154, 19.995], [2.177, 5.615, 23.865], [4.264, 3.82, 19.72], [0.217, 7.332, 18.055], [8.437, 5.575, 19.878], [4.622, 9.117, 23.815], [5.983, 5.612, 22.342], [8.493, 2.647, 12.112], [5.617, 3.646, 18.26], [1.969, 8.809, 13.65], [1.758, 8.616, 16.45], [2.85, 0.379, 18.161], [9.375, 1.695, 15.36], [4.272, 6.986, 16.143], [6.102, 5.497, 13.111], [9.16, 9.864, 15.877], [3.346, 3.578, 15.286], [7.083, 9.919, 14.71], [4.929, 9.889, 13.027], [9.484, 4.997, 14.8], [6.434, 1.843, 15.183]]}, "structure_after_r2SCAN": {"cell_angstrom": [10.5, 10.5, 29.0], "elements": "Si Si O O Si O Si O Si Si O O O O O O Si O O Si O O Si O O O O O Si O O O O Si O O Si Si O O Si O Si Si O O Si Si O O O O O O Si O O O O O O O Si O O Si O Si Si O O Si O O O Hf Hf O Hf Hf O Hf Hf O O O O O O Hf O O O O O O O O O Hf Hf O O O Hf Hf O O O Hf O O O O Hf O Hf O O Hf Hf O Hf Hf Hf Hf O O O O O Hf O Hf O O O O O Hf O O O Hf Tl O Tl O O O La Tl La Tl O O Tl Tl", "tags": "10101111000111100010000110110000000110011110001110101001110001100001000111221222111212212211122122212112111212222121112212112121112222112121112211111111111111", "positions_angstrom": [[0.084, 0.905, 14.524], [3.743, 7.962, 6.17], [4.867, 6.915, 17.454], [6.683, 7.696, 8.065], [0.052, 4.955, 10.984], [1.199, 7.893, 9.468], [5.917, 8.642, 13.526], [2.679, 5.584, 9.076], [7.82, 4.75, 7.223], [2.595, 2.684, 7.5], [5.491, 1.182, 6.337], [0.191, 9.869, 14.003], [3.632, 4.968, 13.118], [7.451, 6.516, 17.559], [6.558, 9.645, 9.973], [7.615, 5.301, 8.742], [2.109, 6.927, 8.48], [10.08, 1.79, 8.336], [6.523, 6.998, 10.44], [6.416, 6.373, 8.95], [4.412, 10.348, 8.299], [3.906, 3.559, 7.819], [4.159, 0.345, 6.762], [7.112, 8.573, 12.38], [8.915, 8.427, 10.492], [9.396, 4.462, 7.06], [5.03, 1.705, 13.145], [4.613, 0.696, 10.74], [6.806, 7.455, 6.454], [1.114, 6.364, 7.348], [6.284, 1.548, 8.833], [2.072, 2.208, 8.936], [2.573, 7.153, 5.318], [4.028, 4.717, 8.94], [5.128, 5.672, 8.287], [0.1, 3.686, 9.945], [10.036, 7.685, 9.528], [6.64, 1.864, 7.268], [7.368, 5.939, 6.198], [2.444, 2.924, 11.796], [1.571, 1.623, 12.089], [1.597, 5.31, 11.445], [0.23, 6.508, 15.841], [9.496, 8.738, 6.526], [3.752, 9.564, 5.87], [1.523, 3.654, 6.826], [4.323, 0.546, 12.33], [0.578, 2.233, 9.511], [4.157, 4.378, 10.536], [0.493, 5.216, 5.13], [9.585, 4.56, 12.177], [6.892, 3.44, 6.991], [0.531, 1.913, 13.288], [9.544, 8.254, 8.087], [1.056, 6.641, 5.756], [9.98, 6.157, 10.029], [1.032, 5.091, 15.769], [0.624, 1.24, 10.802], [3.296, 7.754, 7.735], [2.926, 1.389, 6.609], [8.011, 1.134, 6.87], [2.658, 0.474, 12.46], [2.974, 4.462, 11.756], [10.473, 7.84, 5.573], [5.292, 7.533, 5.838], [9.605, 1.288, 6.842], [10.063, 10.273, 6.46], [5.48, 0.263, 9.474], [0.107, 3.94, 6.122], [7.954, 8.522, 5.983], [10.096, 2.412, 5.734], [7.298, 8.433, 10.788], [2.65, 4.677, 19.415], [2.383, 2.996, 17.534], [1.323, 2.968, 21.437], [8.042, -0.534, 22.819], [6.424, 1.197, 18.016], [4.041, 6.472, 21.244], [2.796, -0.531, 22.829], [5.456, 1.218, 21.718], [5.154, -0.489, 17.675], [1.267, 8.291, 17.914], [1.166, 1.231, 17.798], [9.293, 2.971, 21.233], [5.18, 1.206, 19.629], [9.292, -0.531, 21.237], [4.092, 1.222, 23.195], [5.246, 7.234, 13.896], [4.041, -0.528, 21.241], [0.209, 4.719, 21.719], [-0.068, 1.127, 19.5], [-0.197, -0.66, 17.486], [7.906, 1.184, 19.372], [9.29, 6.47, 21.234], [1.322, 6.47, 21.439], [9.466, 6.76, 14.904], [9.34, 1.221, 23.193], [6.9, 8.22, 23.243], [6.899, 4.714, 23.248], [6.369, 8.26, 18.003], [5.456, 8.219, 21.721], [7.586, 2.934, 17.528], [-0.128, 2.991, 17.668], [1.649, 1.219, 23.254], [8.922, 6.451, 19.105], [9.06, -0.56, 19.106], [2.335, 6.405, 17.667], [1.65, 8.219, 23.253], [-0.06, 8.203, 19.529], [2.794, 6.469, 22.831], [6.571, -0.532, 21.427], [4.042, 2.976, 21.243], [1.321, -0.531, 21.441], [5.198, 8.211, 19.627], [0.209, 1.218, 21.722], [5.538, 4.819, 15.842], [6.383, 4.611, 17.672], [5.185, 4.806, 19.376], [9.341, 8.215, 23.193], [8.045, 6.465, 22.82], [8.989, 2.977, 19.097], [6.898, 1.216, 23.242], [3.747, -0.492, 19.132], [3.762, 6.482, 19.141], [0.208, 8.218, 21.722], [1.202, 4.625, 17.945], [6.572, 2.969, 21.428], [1.086, 1.258, 15.738], [7.653, -0.593, 17.486], [2.644, 1.25, 19.314], [6.568, 6.466, 21.435], [2.794, 2.968, 22.83], [9.34, 4.716, 23.19], [8.044, 2.966, 22.818], [-0.084, 4.804, 19.541], [7.884, 8.226, 19.4], [4.091, 4.719, 23.205], [2.679, 8.239, 19.397], [1.648, 4.719, 23.25], [3.766, 2.96, 19.125], [-0.253, 6.521, 17.467], [7.901, 4.71, 19.27], [4.093, 8.221, 23.199], [5.454, 4.716, 21.726], [8.426, 2.456, 11.822], [5.107, 2.792, 17.644], [1.757, 8.363, 13.1], [1.208, 7.816, 15.81], [2.349, -0.524, 17.596], [9.013, 1.044, 14.87], [3.822, 6.18, 15.418], [6.135, 4.979, 13.103], [8.924, 9.108, 15.382], [3.17, 2.723, 15.042], [6.637, 9.309, 14.806], [4.736, 9.568, 12.866], [9.154, 4.123, 14.702], [6.36, 1.341, 15.009]]}, "run_times": ["melt and quench of 2 cells with the learned potential PET-MAD, 64 runs (158 atoms): 2,806 to 4,915 s each on 4 vCPUs (AMD EPYC, Intel Xeon).", "r²SCAN relaxation, 125 runs (158 atoms): 82 to 870 s each on 16 vCPUs (AMD EPYC, Intel Xeon).", "HSE06 single point, 4 runs (158 atoms): 416 to 994 s each on 16 vCPUs (AMD EPYC, Intel Xeon)."]}